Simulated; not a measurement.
{"formula": "MgRh3Al2", "space_group": "P-3m1", "property": "optical response and colour of a metal", "method": {"name": "r²SCAN", "program": "dft", "known_error": "In our tests on 21 metals, its reflectance near 633 nm missed the measured one by 4 percentage points in the median, but by 19 to 28 in copper, TiN and AuAl₂, and in an earlier test by 38 in VN."}, "notes": ["The spectrum is that of independent particles, without local fields or spin–orbit coupling. The free electrons' damping isn't calculated, but taken as 0.1 eV. The transitions between bands are smeared by 0.1 eV, and their lifetimes, which would smooth peaks and dips, are left out.", "A reflectance is a flat surface's at normal incidence, and the colour is that of its mirror reflection in daylight. They and ε are means over polarisations. The film is free-standing and has that mean ε, and the sunlight is AM1.5G. The sphere is far smaller than the wavelength, and a value for a range is a mean over photon energy.", "The lowest plasmon is taken as the first energy at which ε₁ rises through zero with an ε₂ under 2, or under 5 if that zero is sharp. The strongest peak of energy loss can lie far higher. Over 8 eV ε₁ often grazes zero, so the plasmon can be many eV wide, and another zero could have counted. Its energy hasn't been tested against measurement."], "values": {"unscreened_plasma_energy_of_free_electrons_eV": 5.11, "least_unscreened_plasma_energy_over_polarisations_eV": 4.63, "polarisation_of_plasmon_and_onset": "across c", "lowest_plasmon_eV": 19.39, "interband_onset_eV": null, "reflectance_percent": {"450 nm": 51, "550 nm": 52, "633 nm": 55, "650 nm": 55}, "permittivity_at_633_nm": {"ε1": -2.5, "ε2": 18}, "interband_ε2": {"0.5 eV": 18, "0.75 eV": 18, "1 eV": 19, "1.25 eV": 21, "1.5 eV": 22, "2 eV": 17, "3 eV": 11, "5 eV": 4.4}, "plasmonic_quality_−ε1/ε2_at_633_nm": 0.14, "colour_CIELAB": {"L*": 77, "a*": 1, "b*": 3, "C*": 3}, "sunlight_absorbed_by_an_opaque_piece_percent": 42, "daylight_through_a_10_nm_film_percent": 29, "width_of_hyperbolic_range_eV": 0.0, "absorption_of_a_small_sphere_in_water_um2_per_um3": {"400 to 700 nm": 19, "700 to 1350 nm": 6.5}, "mean_interband_ε2_from_800_to_2500_nm": 19}, "structure": {"cell": {"a": 4.249, "c": 10.415}, "sites": [["Mg", "2d", "1/3", "2/3", 0.1679], ["Rh", "2c", 0, 0, 0.2575], ["Rh", "2d", "1/3", "2/3", 0.4223], ["Rh", "2d", "1/3", "2/3", 0.9157], ["Al", "1a", 0, 0, 0], ["Al", "1b", 0, 0, 0.5], ["Al", "2d", "1/3", "2/3", 0.6684]], "relaxed_in": "r²SCAN", "starting_structure": "a guess, made by putting other elements into another crystal's structure, and relaxing or resizing it with learned potentials"}, "ground_state": {"method": "r²SCAN", "program": "dft", "energy_above_hull_meV_per_atom": 0, "magnetic_order": "none"}, "notes_on_the_results": {"notes": ["The free electrons' plasma energy is 5.11 eV (5.3 across c and 4.6 along c). The plasmon is given for light polarised across c, where the crystal conducts best. That polarisation's ε₁ first rises through zero at 4.43 eV, but with an ε₂ of 5.2 that is too damped to count as a plasmon. The lowest zero that is sharp, or has little loss, is the plasmon at 19.39 eV.", "Up to 8 eV, the mean ε₂ of the transitions between bands has local peaks of 22 at 1.4 eV and 8.7 at 5.8 eV. For light polarised across c, the ε₂ of the transitions between bands is already over 1 at 0.3 eV, the lowest energy that is looked at, so no onset is given. A clear window, in which it stays under 1 just above the plasmon, is looked for only where the plasmon lies under 5 eV.", "Between 0.5 and 5 eV, a small sphere of it in water absorbs with its most prominent peak at 4.38 eV, where its cross-section for each volume is 63 μm² per μm³ and ε is −0.14 + 5.3i. The sphere's plasmon needs ε₁ near −3.5 and a small ε₂."]}, "run_times": {"this_property": ["r²SCAN single point with independent-particle optics (12 atoms, 450 k-points, 149 bands, k·p interpolation between the k-points): 2.0 min on 4 vCPUs (AMD EPYC)."]}}